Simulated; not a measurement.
{"formula": "CeHIBr", "space_group": "P-3m1", "property": "band gap", "method": {"name": "HSE06, without phonons or spin–orbit coupling", "program": "dft", "known_error": "We have no test on such magnets, and in our tests on 44 magnetic insulators of 3d metals HSE06 missed the measured gap by 0.7 eV on average."}, "notes": ["Spin–orbit coupling, which is left out, splits a partly filled f shell, and may change this gap markedly.", "The remaining notes are on the crystal's structure and ground state.", "r²SCAN leaves the 4f electron of trivalent Ce at the Fermi level, which can make an insulator a metal. A partly filled 4f shell has several states in r²SCAN, and a calculation can end in one that is up to 0.1 eV per atom above the lowest.", "r²SCAN+rVV10 can choose the wrong magnetic order, or give one to a crystal that really has none."], "caution": "The crystal's structure or ground state is in some doubt; see the notes after the results.", "values": {"band_gap_eV": 3.82, "gap_type": null, "least_direct_gap_eV": null, "band_gap_with_spin_orbit_eV": null}, "structure": {"cell": {"a": 4.101, "c": 14.719}, "sites": [["Ce", "2c", 0, 0, 0.2336], ["H", "2d", "1/3", "2/3", 0.2361], ["I", "2d", "1/3", "2/3", 0.6171], ["Br", "2d", "1/3", "2/3", 0.8958]], "relaxed_in": "r²SCAN+rVV10", "starting_structure": "a calculated one from the Open Quantum Materials Database"}, "ground_state": {"method": "r²SCAN+rVV10", "program": "dft", "energy_above_hull_meV_per_atom": 0, "band_gap_eV": 0.91, "band_gap_with_spin_orbit_eV": 0.84, "magnetic_order": "ferromagnetic", "kind_of_order_is_decided_in_this_method": false}, "notes_on_the_results": {"notes": ["Whether the gap is direct is left open, since the calculated cell, of 32 atoms, is nearly 4 copies of a smaller one, whose bands it folds together.", "HSE06 with spin–orbit coupling isn't set up here for magnets. The change that the coupling makes in r²SCAN+rVV10 would leave a gap of 3.75 eV, but what it does to this partly filled shell there needn't hold in HSE06.", "The remaining notes are on the crystal's structure and ground state.", "The magnetic order is undecided, since the lowest states are too close to rank with confidence."]}, "run_times": {"this_property": ["HSE06 single point with band energies (32 atoms, 8 k-points, bands at 5 k-points, spin-polarised): 1.7 h on 32 vCPUs (Intel Xeon)."]}}